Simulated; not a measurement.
{"series": "Ions by the loss of NH2 from Zr(NH2)3X, in the gas", "what_changes": "the ligand X", "about": "These values are gathered from the members' own records, and the series may have further members that aren't given here. A pair of members is compared in the methods that have both. The methods disagree on it if two put it in opposite orders, each by more than any stated margin, and it's otherwise too close to tell if one is within that margin. Signs are counted likewise. A percentage is null where the mean size is within the margin. Agreement between methods doesn't show that they're right.", "quantities": [{"quantity": "the threshold at 0 K of dissociative attachment, with the electron on what is lost, in eV", "methods_and_checks": ["A threshold is the least energy that an electron has to bring for the parts at rest, with no barrier or resonance calculated, and a negative one means that the step gives out energy. Single points in PySCF, in a triple-zeta basis with diffuse functions (quadruple zeta for CCSD(T)), on ωB97X-D3(BJ) structures, with a shared spin–orbit shift and, unless the value is vertical, zero-point energy. A member may never have been made. Each ion has the lowest form that any start reached. Other isomers weren't searched for, and may lie lower. Thresholds of attachment aren't checked against measurements."], "members": [{"member": "e⁻ + ZrCp(NH2)3 → ZrCp(NH2)2 + NH2⁻ (X = Cp)", "ωB97M-V": 3.35, "PBE0-D3(BJ)": 3.35, "r²SCAN-D4": 3.32, "B2GP-PLYP-D3(BJ)": 3.41}, {"member": "e⁻ + ZrCl(NH2)3 → ZrCl(NH2)2 + NH2⁻ (X = Cl)", "ωB97M-V": 3.59, "PBE0-D3(BJ)": 3.59, "r²SCAN-D4": 3.53, "B2GP-PLYP-D3(BJ)": 3.63, "CCSD(T)": 3.55}, {"member": "e⁻ + Zr(NH2)4 → Zr(NH2)3 + NH2⁻ (X = NH2, amido)", "ωB97M-V": 3.6, "PBE0-D3(BJ)": 3.56, "r²SCAN-D4": 3.48, "B2GP-PLYP-D3(BJ)": 3.61, "CCSD(T)": 3.53}, {"member": "e⁻ + Zr(NH2)3(NMe2) → Zr(NH2)2(NMe2) + NH2⁻ (X = NMe2, dimethylamido)", "ωB97M-V": 3.59, "PBE0-D3(BJ)": 3.53, "r²SCAN-D4": 3.46, "B2GP-PLYP-D3(BJ)": 3.59, "CCSD(T)": 3.51}], "agreement": {"margin": 0.05, "all methods": {"on_each_member's_sign": {"agree": 4, "disagree": 0}, "on_each_pair's_order": {"agree": 3, "disagree": 0, "too_close_to_tell": 3}}, "PBE0-D3(BJ) against ωB97M-V": {"on_each_member's_sign": {"agree": 4, "disagree": 0}, "on_each_pair's_order": {"agree": 3, "disagree": 0, "too_close_to_tell": 3}, "mean_difference": -0.025, "mean_absolute_difference_as_percent_of_the_mean_size": 0.7, "mean_absolute_difference_in_changes_between_members_as_percent_of_their_mean_size": 29.3}, "r²SCAN-D4 against ωB97M-V": {"on_each_member's_sign": {"agree": 4, "disagree": 0}, "on_each_pair's_order": {"agree": 3, "disagree": 0, "too_close_to_tell": 3}, "mean_difference": -0.085, "mean_absolute_difference_as_percent_of_the_mean_size": 2.4, "mean_absolute_difference_in_changes_between_members_as_percent_of_their_mean_size": 48.0}, "B2GP-PLYP-D3(BJ) against ωB97M-V": {"on_each_member's_sign": {"agree": 4, "disagree": 0}, "on_each_pair's_order": {"agree": 3, "disagree": 0, "too_close_to_tell": 3}, "mean_difference": 0.0275, "mean_absolute_difference_as_percent_of_the_mean_size": 0.8, "mean_absolute_difference_in_changes_between_members_as_percent_of_their_mean_size": 28.0}, "CCSD(T) against ωB97M-V": {"on_each_member's_sign": {"agree": 3, "disagree": 0}, "on_each_pair's_order": {"agree": 0, "disagree": 0, "too_close_to_tell": 3}, "mean_difference": -0.0633, "mean_absolute_difference_as_percent_of_the_mean_size": 1.8, "mean_absolute_difference_in_changes_between_members_as_percent_of_their_mean_size": null}}}, {"quantity": "the threshold at 0 K of dissociative ionisation, in eV", "methods_and_checks": ["A threshold is the least energy that an electron has to bring for the parts at rest, with no barrier or resonance calculated, and a negative one means that the step gives out energy. Single points in PySCF, in a triple-zeta basis with diffuse functions (quadruple zeta for CCSD(T)), on ωB97X-D3(BJ) structures, with a shared spin–orbit shift and, unless the value is vertical, zero-point energy. A member may never have been made. Each ion has the lowest form that any start reached. Other isomers weren't searched for, and may lie lower. The check that follows covers only the members that are marked as within it. On 16 measured thresholds of dissociative ionisation (of halomethanes, three hydrides and three carbonyls), ωB97M-V is off by a mean of 0.25 eV (2.1%), which passes the limit of 3% that was set beforehand, as do its trends."], "members": [{"member": "e⁻ + ZrCp(NH2)3 → ZrCp(NH2)2⁺ + NH2 + 2 e⁻ (X = Cp)", "ωB97M-V": 9.62, "PBE0-D3(BJ)": 9.46, "r²SCAN-D4": 9.46, "B2GP-PLYP-D3(BJ)": 9.62}, {"member": "e⁻ + ZrCl(NH2)3 → ZrCl(NH2)2⁺ + NH2 + 2 e⁻ (X = Cl)", "ωB97M-V": 10.69, "PBE0-D3(BJ)": 10.54, "r²SCAN-D4": 10.47, "B2GP-PLYP-D3(BJ)": 10.69, "CCSD(T)": 10.75}, {"member": "e⁻ + Zr(NH2)4 → Zr(NH2)3⁺ + NH2 + 2 e⁻ (X = NH2, amido)", "ωB97M-V": 9.99, "PBE0-D3(BJ)": 9.82, "r²SCAN-D4": 9.76, "B2GP-PLYP-D3(BJ)": 9.99, "CCSD(T)": 10.07}, {"member": "e⁻ + Zr(NH2)3(NMe2) → Zr(NH2)2(NMe2)⁺ + NH2 + 2 e⁻ (X = NMe2, dimethylamido)", "ωB97M-V": 9.76, "PBE0-D3(BJ)": 9.57, "r²SCAN-D4": 9.52, "B2GP-PLYP-D3(BJ)": 9.72, "CCSD(T)": 9.81}], "agreement": {"margin": 0.05, "all methods": {"on_each_member's_sign": {"agree": 4, "disagree": 0}, "on_each_pair's_order": {"agree": 6, "disagree": 0}}, "PBE0-D3(BJ) against ωB97M-V": {"on_each_member's_sign": {"agree": 4, "disagree": 0}, "on_each_pair's_order": {"agree": 6, "disagree": 0}, "mean_difference": -0.167, "mean_absolute_difference_as_percent_of_the_mean_size": 1.7, "mean_absolute_difference_in_changes_between_members_as_percent_of_their_mean_size": 3.8}, "r²SCAN-D4 against ωB97M-V": {"on_each_member's_sign": {"agree": 4, "disagree": 0}, "on_each_pair's_order": {"agree": 6, "disagree": 0}, "mean_difference": -0.212, "mean_absolute_difference_as_percent_of_the_mean_size": 2.1, "mean_absolute_difference_in_changes_between_members_as_percent_of_their_mean_size": 7.3}, "B2GP-PLYP-D3(BJ) against ωB97M-V": {"on_each_member's_sign": {"agree": 4, "disagree": 0}, "on_each_pair's_order": {"agree": 6, "disagree": 0}, "mean_difference": -0.01, "mean_absolute_difference_as_percent_of_the_mean_size": 0.1, "mean_absolute_difference_in_changes_between_members_as_percent_of_their_mean_size": 3.5}, "CCSD(T) against ωB97M-V": {"on_each_member's_sign": {"agree": 3, "disagree": 0}, "on_each_pair's_order": {"agree": 3, "disagree": 0}, "mean_difference": 0.0633, "mean_absolute_difference_as_percent_of_the_mean_size": 0.6, "mean_absolute_difference_in_changes_between_members_as_percent_of_their_mean_size": 3.2}}}, {"quantity": "the threshold at 0 K of dissociative attachment, with the electron on what remains, in eV", "methods_and_checks": ["A threshold is the least energy that an electron has to bring for the parts at rest, with no barrier or resonance calculated, and a negative one means that the step gives out energy. Single points in PySCF, in a triple-zeta basis with diffuse functions (quadruple zeta for CCSD(T)), on ωB97X-D3(BJ) structures, with a shared spin–orbit shift and, unless the value is vertical, zero-point energy. A member may never have been made. Each ion has the lowest form that any start reached. Other isomers weren't searched for, and may lie lower. Thresholds of attachment aren't checked against measurements."], "members": [{"member": "e⁻ + ZrCl(NH2)3 → ZrCl(NH2)2⁻ + NH2 (X = Cl)", "ωB97M-V": 3.79, "PBE0-D3(BJ)": 3.78, "r²SCAN-D4": 3.76, "B2GP-PLYP-D3(BJ)": 3.75, "CCSD(T)": 3.63}, {"member": "e⁻ + Zr(NH2)4 → Zr(NH2)3⁻ + NH2 (X = NH2, amido)", "ωB97M-V": 4.19, "PBE0-D3(BJ)": 4.07, "r²SCAN-D4": 4.03, "B2GP-PLYP-D3(BJ)": 4.06, "CCSD(T)": 3.95}, {"member": "e⁻ + Zr(NH2)3(NMe2) → Zr(NH2)2(NMe2)⁻ + NH2 (X = NMe2, dimethylamido)", "ωB97M-V": 4.16, "PBE0-D3(BJ)": 4.04, "r²SCAN-D4": 3.98, "B2GP-PLYP-D3(BJ)": 4.04, "CCSD(T)": 3.93}], "agreement": {"margin": 0.05, "all methods": {"on_each_member's_sign": {"agree": 3, "disagree": 0}, "on_each_pair's_order": {"agree": 2, "disagree": 0, "too_close_to_tell": 1}}, "PBE0-D3(BJ) against ωB97M-V": {"on_each_member's_sign": {"agree": 3, "disagree": 0}, "on_each_pair's_order": {"agree": 2, "disagree": 0, "too_close_to_tell": 1}, "mean_difference": -0.0833, "mean_absolute_difference_as_percent_of_the_mean_size": 2.1, "mean_absolute_difference_in_changes_between_members_as_percent_of_their_mean_size": 27.5}, "r²SCAN-D4 against ωB97M-V": {"on_each_member's_sign": {"agree": 3, "disagree": 0}, "on_each_pair's_order": {"agree": 2, "disagree": 0, "too_close_to_tell": 1}, "mean_difference": -0.123, "mean_absolute_difference_as_percent_of_the_mean_size": 3.0, "mean_absolute_difference_in_changes_between_members_as_percent_of_their_mean_size": 37.5}, "B2GP-PLYP-D3(BJ) against ωB97M-V": {"on_each_member's_sign": {"agree": 3, "disagree": 0}, "on_each_pair's_order": {"agree": 2, "disagree": 0, "too_close_to_tell": 1}, "mean_difference": -0.0967, "mean_absolute_difference_as_percent_of_the_mean_size": 2.4, "mean_absolute_difference_in_changes_between_members_as_percent_of_their_mean_size": 22.5}, "CCSD(T) against ωB97M-V": {"on_each_member's_sign": {"agree": 3, "disagree": 0}, "on_each_pair's_order": {"agree": 2, "disagree": 0, "too_close_to_tell": 1}, "mean_difference": -0.21, "mean_absolute_difference_as_percent_of_the_mean_size": 5.2, "mean_absolute_difference_in_changes_between_members_as_percent_of_their_mean_size": 20.0}}}]}